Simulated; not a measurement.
{"formula": "AuGaSe2", "space_group": "P4_2/m", "property": "Seebeck coefficient against doping and temperature", "of": {"carriers": "electrons"}, "method": {"name": "Boltzmann equation at a constant relaxation time, on HSE06's bands with spin–orbit coupling, as our own script fitted them to its levels and r²SCAN's", "program": "The DFT code and BoltzTraP2 26.3.1", "known_error": "In our only tests with gaps over 1 eV in r²SCAN, on three oxides and TiCoSb, whose gaps reach 2.2 eV, it fell short of all 14 measured coefficients, typically by a third."}, "notes": ["BoltzTraP2 interpolated the bands from 203 k-points that symmetry leaves distinct, and misses further points near the edges by about 1 meV.", "Each mass is that of one parabolic band with as many electrons and the same conductivity or Seebeck coefficient.", "The values without an axis are for grains of all orientations side by side.", "While one sign of carrier conducts, the coefficient depends on how the relaxation time changes with energy, and not on its length. The second set of values has scattering in proportion to the density of states, which in doped crystals missed measurements by more, nearly always falling short, and sometimes had the wrong sign.", "Doping only moves the Fermi level in the static crystal's bands, which is crude at 10²¹ per cm³. Phonon drag and polarons are left out, and whether the crystal can be so doped or so heated isn't calculated.", "The remaining notes are on the crystal's structure and ground state.", "The gap in r²SCAN+rVV10 is typically 20 to 30% too narrow, by our tests."], "caution": "Some of these results are doubtful; see the notes after them.", "values": {"net_doping_per_cm3": [1e+18, 1e+19, 1e+20, 1e+21], "seebeck_coefficient_microvolt_per_K": {"300 K": [-458, -266, -116, -41], "600 K": [-580, -384, -206, -81], "900 K": [-653, -455, -267, -115]}, "seebeck_coefficient_with_scattering_by_density_of_states_microvolt_per_K": {"300 K": [-385, -196, -57, -22], "600 K": [-494, -299, -129, -40], "900 K": [-564, -367, -184, -57]}, "seebeck_coefficient_by_axis_microvolt_per_K": {"a": {"300 K": [-457, -265, -112, -37], "600 K": [-572, -376, -197, -71], "900 K": [-640, -443, -254, -100]}, "c": {"300 K": [-463, -272, -130, -49], "600 K": [-602, -406, -229, -98], "900 K": [-683, -486, -297, -139]}}, "conductivity_over_relaxation_time_1e18_per_ohm_m_s": {"300 K": [0.035, 0.35, 3.0, 26], "600 K": [0.03, 0.3, 2.9, 26], "900 K": [0.028, 0.28, 2.8, 25]}, "conductivity_over_relaxation_time_by_axis_1e18_per_ohm_m_s": {"a": {"300 K": [0.041, 0.4, 3.4, 26], "600 K": [0.034, 0.34, 3.1, 25], "900 K": [0.03, 0.3, 2.9, 24]}, "c": {"300 K": [0.024, 0.24, 2.2, 27], "600 K": [0.023, 0.23, 2.3, 28], "900 K": [0.025, 0.25, 2.5, 28]}}, "fermi_level_above_the_conduction_band_bottom_eV": {"300 K": [-0.07, -0.01, 0.09, 0.32], "600 K": [-0.21, -0.09, 0.05, 0.3], "900 K": [-0.37, -0.19, 0.0, 0.28]}, "conductivity_mass_in_electron_masses": {"300 K": [0.8, 0.81, 0.93, 1.1], "600 K": [0.92, 0.93, 0.98, 1.1], "900 K": [1.0, 1.0, 1.0, 1.1]}, "seebeck_mass_in_electron_masses": {"300 K": [0.76, 0.78, 0.93, 1.4], "600 K": [0.98, 0.99, 1.1, 1.4], "900 K": [1.1, 1.2, 1.2, 1.4]}, "highest_power_factor_over_relaxation_time_1e10_W_per_m_K2_s": {"300 K": 5.0, "600 K": 17, "900 K": 33}, "doping_at_that_power_factor_per_cm3": {"300 K": 5e+20, "600 K": 7e+20, "900 K": 1e+21}, "seebeck_coefficient_at_that_power_factor_microvolt_per_K": {"300 K": -62, "600 K": -94, "900 K": -115}, "with_a_coefficient_of_at_least_100_microvolt_per_K": {"highest_power_factor_over_relaxation_time_1e10_W_per_m_K2_s": {"300 K": 4.3, "600 K": 17}, "doping_at_that_power_factor_per_cm3": {"300 K": 1e+20, "600 K": 6e+20}, "seebeck_coefficient_at_that_power_factor_microvolt_per_K": {"300 K": -100, "600 K": -101}}, "gap_of_these_bands_eV": 2.72}, "structure": {"cell": {"a": 5.976, "c": 6.378}, "sites": [["Au", "2c", 0, 0.5, 0], ["Ga", "2e", 0, 0, 0.25], ["Se", "4j", 0.252, 0.1824, 0]], "relaxed_in": "r²SCAN+rVV10", "starting_structure": "a calculated one from the Open Quantum Materials Database"}, "ground_state": {"method": "r²SCAN+rVV10", "program": "dft", "energy_above_hull_meV_per_atom": 81, "magnetic_order": "none"}, "notes_on_the_results": {"notes": ["The bands are r²SCAN's, corrected by a fit to HSE06's own levels at 36 k-points. Near the edges the fit misses a point that is left out of it by about 4 meV, on average.", "The bands have a gap of 2.72 eV, against a gap of 2.09 eV in r²SCAN with spin–orbit coupling.", "Within 0.3 eV of their bottom, the conduction bands have minima at Γ (one valley).", "The highest power factor is sought among the dopings of 10¹⁷ to 10²¹ per cm³ that give the coefficient the carriers' own sign, and leave the Fermi level within 0.5 eV of the gap. At 900 K it is still rising at one of those limits. At 300 and 600 K its coefficient is under 100 μV/K in size, so the carriers' own conduction of heat would leave a poor thermoelectric.", "The remaining notes are on the crystal's structure and ground state.", "Learned potentials relaxed some other structures of this formula and put them higher, and DFT didn't calculate them, so one may still be lower."]}, "run_times": {"this_property": ["r²SCAN single point, 2 runs (8 atoms): 8 s (36 k-points) and 14 s (200 k-points) on 4 vCPUs (AMD EPYC).", "r²SCAN single point with band energies, 4 runs (8 atoms, 36 k-points): from 9 s (bands at 15 k-points) to 13 s (bands at 33 k-points) on 4 vCPUs (AMD EPYC), summing to 42 s.", "r²SCAN+SOC single point with band energies, 6 runs (8 atoms, 36 k-points): from 10 s (bands at 35 k-points) to 22 s (bands at 62 k-points) on 16 vCPUs, summing to 88 s.", "r²SCAN+SOC single point with band energies (8 atoms, 36 k-points, bands at 6 k-points): 11 s on 4 vCPUs (AMD EPYC).", "Gaussian-process model of a hybrid's correction to the bands, 3 runs: 1 s each on 4 vCPUs (AMD EPYC), summing to 3 s.", "HSE06+SOC single point with band energies, 3 runs (8 atoms, 3×3×3 k-mesh, light settings): from 88 s (bands at 9 k-points) to 1.9 min (bands at 12 k-points) on 16 vCPUs (Intel Xeon), summing to 5.1 min.", "BoltzTraP2, band interpolation and Boltzmann transport (8 atoms, 10 bands, 203 irreducible k-points): 4 s on 4 vCPUs (AMD EPYC).", "BoltzTraP2, band interpolation and search for valleys (8 atoms, 10 bands, 203 irreducible k-points): 3 s on 4 vCPUs (AMD EPYC).", "Together these used 1.8 vCPU-hours."]}}